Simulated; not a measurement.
{"formula": "YPt2B2C", "space_group": "I4/mmm", "property": "electron–phonon coupling and superconductivity", "method": {"name": "Harmonic phonons and their coupling to the electrons by linear response in PBEsol, with spin–orbit coupling, and then the isotropic Eliashberg equations, with an assumed μ* of 0.13, the conventional value (arXiv:cond-mat/9604124), which we take at the phonons' root mean square energy", "program": "dft", "known_error": "In our tests on 11 heavy superconductors it gave 0.4 to 3.4 times the measured transition temperatures, and typically 0.8 times."}, "notes": ["The mesh of phonons stands for a supercell 11 Å wide. The electrons' smearing of 0.4 eV, with which the phonons were calculated, can hide a weak charge-density wave. For the sums over the Fermi surface, the phonons and their coupling were interpolated onto a much denser mesh.", "Our own script gets the gap at 0 K, which is Δ and not 2Δ, from the isotropic transition by Mitrović's fit, the coherence length from that gap, and the penetration depth from λ and the plasma energy, as means over directions for a crystal without defects.", "It's in PBEsol since we don't run r²SCAN's linear response with spin–orbit coupling."], "caution": "Some of these results are doubtful; see the notes after them.", "structure": {"cell": {"a": 3.777, "c": 10.803}, "sites": [["Y", "2a", 0, 0, 0], ["Pt", "4d", 0, 0.5, 0.25], ["B", "4e", 0, 0, 0.3636], ["C", "2b", 0, 0, 0.5]], "relaxed_in": "r²SCAN", "starting_structure": "a calculated one from the Materials Cloud three-dimensional crystals database, as copied in the data set Massive Atomic Diversity"}, "values": {"electron_phonon_coupling_lambda": 1.28, "lambda_by_the_element_that_moves": {"Y": 0.2, "Pt": 0.63, "B": 0.31, "C": 0.14}, "three_lowest_branches_share_of_lambda_percent": 43, "most_strongly_coupled_share_of_the_zone_that_gives_half_of_lambda_percent": 39, "superconducting_temperature_K": 18, "superconducting_temperature_at_other_mu_star_K": {"0.10": 21, "0.16": 15}, "superconducting_temperature_anisotropic_K": 19, "superconducting_temperature_by_mcmillans_formula_K": 18, "superconducting_temperature_by_allen_and_dynes_formula_K": 20, "superconducting_gap_meV": 3.2, "gap_spread_percent": 42, "london_penetration_depth_nm": 63, "coherence_length_nm": 14, "sommerfeld_coefficient_with_phonon_enhancement_mJ_per_K2_per_mol_of_formula_units": 15, "states_of_both_spins_at_fermi_level_per_eV_per_atom": 0.46, "plasma_energy_eV": 4.8, "root_mean_square_fermi_speed_1e6_m_per_s": 0.49, "coupling_weighted_logarithmic_mean_phonon_energy_meV": 18, "coupling_weighted_root_mean_square_phonon_energy_meV": 36, "lambda_times_mean_square_phonon_energy_meV2": 1600, "phonon_energy_below_which_half_of_lambda_lies_meV": 13, "highest_phonon_energy_meV": 170}, "measured": ["Measured: superconducting temperature 10 K (LuNi2B2C type)."], "ground_state": {"method": "r²SCAN", "program": "dft", "energy_above_hull_meV_per_atom": 62, "magnetic_order": "none"}, "notes_on_the_results": {"notes": ["The values aren't for the structure given, but for the one to which it relaxes again in PBEsol without spin–orbit coupling, where its volume is 1.6% smaller.", "The density of states is averaged over much less than 0.1 eV, and a mean over that range differs from it.", "The anisotropic transition temperature is from equations that let the gap vary over the Fermi surface, and follow the density of states away from the Fermi level. At a quarter of that temperature, the middle 90% of the states at the Fermi level have gaps of 2.37 to 3.81 meV, a spread of 42% of their mean.", "With an eighth of the points on the mesh for the Fermi surface, λ comes out within 1%, and the transition within 0.1 K. The density of states on the mesh for the Fermi surface is 4% above the converged one, so λ is probably about as much too high. The figure that is given for the states at the Fermi level is the converged one, and not the mesh's. The phonons' own mesh wasn't refined. The phonons were calculated directly at none of the wavevectors that would double the primitive cell, so an instability there could be missed.", "The Fermi level lies on a narrow peak, where the density of states is 38% above its mean over about 0.2 eV either way. The smeared phonons don't feel that peak, and scattering would wash it out, so λ may be too high."]}, "run_times": {"this_property": ["PBEsol single point, 2 runs (6 atoms): 3 s (147 k-points) and 4 s (1,125 k-points) on 4 vCPUs (AMD EPYC).", "PBEsol relaxation (6 atoms, 512 k-points, 6 steps): 6 s on 4 vCPUs (AMD EPYC).", "PBEsol+SOC DFPT electron–phonon coupling with its ground state, Boltzmann resistivity and Eliashberg equations (6 atoms, 9×9×9 k-mesh, 3×3×3 q-mesh, 22×22×22 fine k- and q-mesh): 45 min on 60 vCPUs (AMD EPYC).", "Together these used 45 vCPU-hours."]}}